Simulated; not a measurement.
{"formula": "Ta3WIr4", "space_group": "Pmmm", "property": "plasma frequency and Fermi velocity", "method": {"name": "r²SCAN", "program": "The DFT code and BoltzTraP2 26.3.1", "known_error": "In our tests on 28 metals, its plasma frequencies missed the measured ones by 13% in the median and were mostly too high, most of all in the magnets Fe and FeSn, at 1.7 and 2.6 times the measured."}, "notes": ["BoltzTraP2 interpolated the bands from 693 irreducible k-points. The sums over the Fermi surface are at 300 K, without spin–orbit coupling. The plasma frequency is Drude's, unscreened. All electrons are taken to have one mean free path λ, which isn't calculated. Correlations that make electrons heavier are left out."], "values": {"plasma_frequency_eV": 6.03, "rms_fermi_velocity_1e5_m_per_s": 6.42, "resistivity_times_mean_free_path_1e-16_ohm_m2": 9.23, "lowest_plasma_frequency_eV": 5.31, "highest_plasma_frequency_eV": 6.89, "resistivity_times_mean_free_path_along_best_axis_1e-16_ohm_m2": 7.51, "resistivity_times_mean_free_path_along_worst_axis_1e-16_ohm_m2": 11.4}, "structure": {"cell": {"a": 3.874, "b": 4.003, "c": 8.051}, "sites": [["Ta", "1a", 0, 0, 0], ["Ta", "2r", 0, 0.5, 0.2622], ["W", "1c", 0, 0, 0.5], ["Ir", "1f", 0.5, 0.5, 0], ["Ir", "1h", 0.5, 0.5, 0.5], ["Ir", "2s", 0.5, 0, 0.2527]], "relaxed_in": "r²SCAN", "starting_structure": "a calculated one from the Alexandria database"}, "ground_state": {"method": "r²SCAN", "program": "dft", "energy_above_hull_meV_per_atom": 19, "magnetic_order": "none"}, "notes_on_the_results": {"notes": ["The plasma frequency is 6.89 eV along a, 5.79 along b and 5.31 along c, with a root mean square of 6.03. On their own k-mesh, these sums have 0.53 states per eV and atom at the Fermi level.", "The resistivity times λ is 7.51 × 10⁻¹⁶ Ω m² along a, 9.58 along b and 11.4 along c, with a harmonic mean of 9.23."]}, "run_times": {"this_property": ["r²SCAN single point with band energies (8 atoms, 392 k-points, bands at 115 k-points): 23 s on 4 vCPUs (AMD EPYC).", "r²SCAN single point with band energies, 4 runs (8 atoms, 392 k-points): from 11 s (bands at 276 k-points) to 15 s (bands at 320 k-points) on 16 vCPUs (AMD EPYC), summing to 53 s.", "BoltzTraP2, band interpolation and Boltzmann transport, 3 runs (8 atoms, 10 bands): from 14 s (115 irreducible k-points) to 22 s (693 irreducible k-points) on 4 vCPUs (AMD EPYC), summing to 51 s.", "Together these used 19 vCPU-minutes."]}}